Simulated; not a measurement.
{"formula": "ZrO2", "space_group": "P2_1/c", "property": "the elastic constants, and the bulk, shear and Young's moduli", "method": {"name": "small strains, starting from the crystal as relaxed in LAK", "program": "VASP 6.6.1", "run_in": "LAK", "as_run": ["VASP strained the relaxed crystal, in LAK."], "in_general": "The cell is strained slightly along each independent direction, its atoms are relaxed, and the elastic constants are read from the stresses, in the ground state's own method and magnetic order. The moduli are Hill's means for a dense polycrystal at 0 K. They say how a perfect crystal gives at first, and nothing of when it yields or breaks. Our DFT code, VASP or ABINIT gives the forces and stresses, and our own scripts fit the constants to them. Outside our DFT code they also relax the atoms, and they correct VASP's stress for its cutoff."}, "notes": ["VASP strained the relaxed crystal, in LAK."], "structure": {"cell": {"a": 5.209, "b": 5.239, "c": 5.417, "beta": 99.26}, "sites": [["Zr", "4e", 0.2259, 0.0414, 0.2886], ["O", "4e", 0.0473, 0.7443, 0.5279], ["O", "4e", 0.4374, 0.1807, 0.6436]], "relaxed_in": "LAK", "starting_structure": "a measured one from the Crystallography Open Database"}, "values": {"bulk_modulus_in_GPa": 200, "shear_modulus_in_GPa": 88, "Young's_modulus_in_GPa": 229}, "notes_on_the_results": {"notes": ["Elastic constants in GPa (atoms relaxed under strains of about 1%, x along a and y in the plane of a and b): C₁₁ = 341, C₁₂ = 156, C₁₃ = 114, C₂₂ = 356, C₂₃ = 157, C₃₃ = 276, C₄₄ = 73.0, C₅₅ = 82.8, C₆₆ = 116, C₁₅ = 36.8, C₂₅ = −0.4, C₃₅ = −14.9, C₄₆ = −8.7.", "A polycrystal, by Hill's mean: bulk modulus 200 GPa, shear modulus 87.5 GPa, Young's modulus 229 GPa, Poisson's ratio 0.31."]}, "run_times": {"this_calculation": ["The learned potential PET-OMat, finite-difference Hessian to precondition DFT's relaxation, 9 runs (12 atoms): 11 to 13 s each on 4 vCPUs (AMD EPYC), summing to 1.8 min.", "VASP, LAK relaxation in a fixed cell for the elastic constants, 9 runs (12 atoms, 126 k-points): from 3.0 min (3 steps) to 9.7 min (5 steps) on 16 vCPUs, summing to 52 min.", "Together these used 14 vCPU-hours."]}}